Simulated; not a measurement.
{"formula": "Cd2Ge2AsP3", "space_group": "C2", "property": "surface energy and band edges", "of": {"face": "(1 0 0)", "terminations": ["CdGe, with 2 P at 1.33 Å beneath it as cut", "AsP, with CdGe at 1.40 Å beneath it as cut"]}, "method": {"name": "r²SCAN on a slab", "program": "dft"}, "notes": ["The cut breaks 3.0 Cd–As (2.64 Å), 3.0 Cd–P (2.56 Å), 3.0 Ge–As (2.43 Å) and 3.0 Ge–P (2.34 Å) bonds per nm², for the two new faces together.", "The slab's two sides differ, so its energy and stress are their means, and any pair of numbers is in the order of the terminations.", "The slab is bare and stoichiometric. A learned potential (PET-OMat) chose its cut."], "caution": "Some of these results are doubtful; see the notes after them.", "values": {"mean_surface_energy_J_per_m2": null, "ionisation_energy_eV": null, "electron_affinity_eV": null}, "structure": {"cell": {"a": 12.357, "b": 5.797, "c": 5.834, "beta": 117.71}, "sites": [["Cd", "4c", 0.1293, 0, 0.8706], ["Ge", "4c", 0.1266, 0.4874, 0.3812], ["As", "2a", 0, 0.7151, 0], ["P", "2b", 0, 0.2738, 0.5], ["P", "4c", 0.2495, 0.2395, 0.2846]], "relaxed_in": "r²SCAN", "starting_structure": "a calculated one from the Open Quantum Materials Database", "slab": {"atoms": 32, "thickness_A": 21.9, "surface_cell": {"a": 5.8, "b": 5.83, "gamma": 90.0}}}, "ground_state": {"method": "r²SCAN", "program": "dft", "energy_above_hull_meV_per_atom": 3, "magnetic_order": "none"}, "notes_on_the_results": {"notes": ["As cut, the slab has an electric field inside, from a polar cut or from charge that passes between its sides, and it wasn't relaxed. Another termination of this face needn't have one. Such a field tilts a slab's levels, and makes its energy depend on its thickness. So its figures are unreliable, and none is given as a value.", "The remaining notes are on the crystal's structure and ground state.", "At its size, the gap in r²SCAN is typically 20 to 40% too narrow, by our tests, and can be under half the real one."], "on_the_method": {"known_error": "None applies, since it gives no value."}}, "run_times": {"this_property": ["The learned potential PET-OMat, first guess at the structure, which DFT may not use (8 atoms): 10 s on 4 vCPUs (AMD EPYC).", "The learned potential PET-OMat, screening and relaxations of candidate slabs, 3 runs (at most 128 atoms): from 64 s (1 face) to 7.2 min (15 faces) on 16 vCPUs (AMD EPYC), summing to 9.4 min.", "r²SCAN single point, 35 runs: from 15 s (16 atoms, 105 k-points) to 5.1 min (64 atoms, 48 k-points, cell with vacuum) on 16 vCPUs, summing to 41 min.", "r²SCAN single point, 5 runs: from 17 s (8 atoms, 175 k-points) to 38 s (24 atoms, 9 k-points, cell with vacuum) on 4 vCPUs (AMD EPYC), summing to 2.5 min.", "r²SCAN relaxation in a fixed cell, 12 runs (cell with vacuum): from 35 s (24 atoms, 16 k-points, 5 steps) to 3.2 min (64 atoms, 12 k-points, 7 steps) on 16 vCPUs (AMD EPYC), summing to 16 min.", "r²SCAN single point with band energies, 6 runs (cell with vacuum): from 86 s (40 atoms, 25 k-points, bands at 20 k-points) to 3.4 min (64 atoms, 15 k-points, bands at 22 k-points) on 16 vCPUs (AMD EPYC), summing to 14 min.", "r²SCAN single point with band energies, 2 runs (8 atoms, bands at 1 k-point): 10 s (75 k-points) and 12 s (5×5×5 k-mesh) on 4 vCPUs (AMD EPYC).", "HSE06 single point with band energies (8 atoms, 75 k-points, bands at 3 k-points): 29 s on 16 vCPUs (Intel Xeon).", "HSE06 single point, 4 runs (cell with vacuum): from 6.9 min (24 atoms, 9 k-points) to 42 min (48 atoms, 6 k-points) on 16 vCPUs (AMD EPYC), summing to 96 min.", "HSE06 single point (48 atoms, 6 k-points, cell with vacuum): 32 min on 32 vCPUs (AMD EPYC).", "HSE06 single point, unfinished (48 atoms, 6 k-points, cell with vacuum): 5.0 h on 16 vCPUs (AMD EPYC).", "Together these used 144 vCPU-hours.", "These runs were for 8 cuts of its faces together."]}}